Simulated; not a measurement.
{"series": "recombinative desorption, as the crystal changes (reaction: Cl* + H* → HCl(g); face: (001)-2×1; cover of the other sites: H; site: the two atoms of one dimer; strain: strained by −3.0% in its plane)", "what_changes": "the crystal", "about": "These values are gathered from the members' own records, and the series may have further members that aren't given here. A pair of members is compared in the methods that have both. The methods disagree on it if two put it in opposite orders, each by more than any stated margin, and it's otherwise too close to tell if one is within that margin. Signs are counted likewise. A percentage is null where the mean size is within the margin. Agreement between methods doesn't show that they're right.", "quantities": [{"quantity": "the barrier from the lowest earlier minimum on the surface to the saddle, in eV", "methods_and_checks": ["Plane-wave PAW DFT on slabs in the DFT code, with no zero-point terms. A learned potential proposed the structures, r²SCAN+rVV10 converged them, and any other method is a single point on those. This sort of step missed our check against measurements. Against 6 measured barriers to the desorption of H₂ from Si, Ge and diamond, and of HCl and HBr from Ge, with zero-point terms added and the lowest of our mechanisms for each, r²SCAN+rVV10 was off by 0.33 eV on average (15% of their mean size), and too high in 4. On the same structures the error was 0.34 eV (15%) in HSE06-D3(BJ), 0.43 eV (19%) in rev-vdW-DF2, 0.49 eV (21%) in RPBE. Of 8 differences over 0.3 eV between those cases, r²SCAN+rVV10 had the right sign in 8, and was off by 0.63 eV (39%) on average. Most of the references rest on desorption peaks with an assumed prefactor, and are uncertain by about 15%. The largest misses, on diamond, are each for one mechanism. RPBE has no dispersion term, so can put a state that dispersion binds, as it does a large adsorbed molecule, far too high. The methods' agreement is therefore also counted without it. A value “on a cluster” is a hybrid's on the slab, corrected to the named method on a cluster that is cut from it, and so isn't independent of that hybrid's."], "members": [{"member": "Ge, at the two atoms of one dimer (Ge–Cl and Ge–H)", "r²SCAN+rVV10": 1.79, "HSE06-D3(BJ)": 1.79, "rev-vdW-DF2": 1.48, "RPBE": 1.5, "ωB97M-V on a cluster": 1.98}, {"member": "Si, at the two atoms of one dimer (Si–Cl and Si–H)", "note": "Its own record lists a doubt. Its saddle is very loose, or another motion's.", "r²SCAN+rVV10": 2.78, "CCSD(T) on a cluster": 2.79, "HSE06-D3(BJ)": 2.7, "rev-vdW-DF2": 2.52, "RPBE": 2.48, "ωB97M-V": 2.8}], "agreement": {"margin": 0.03, "all methods but RPBE and ωB97M-V on a cluster and CCSD(T) on a cluster": {"on_each_member's_sign": {"agree": 2, "disagree": 0}, "on_each_pair's_order": {"agree": 1, "disagree": 0}}, "all methods": {"on_each_member's_sign": {"agree": 2, "disagree": 0}, "on_each_pair's_order": {"agree": 1, "disagree": 0}}, "HSE06-D3(BJ) against r²SCAN+rVV10": {"on_each_member's_sign": {"agree": 2, "disagree": 0}, "on_each_pair's_order": {"agree": 1, "disagree": 0}, "mean_difference": -0.04, "mean_absolute_difference_as_percent_of_the_mean_size": 1.8, "mean_absolute_difference_in_changes_between_members_as_percent_of_their_mean_size": 8.1}, "rev-vdW-DF2 against r²SCAN+rVV10": {"on_each_member's_sign": {"agree": 2, "disagree": 0}, "on_each_pair's_order": {"agree": 1, "disagree": 0}, "mean_difference": -0.285, "mean_absolute_difference_as_percent_of_the_mean_size": 12.5, "mean_absolute_difference_in_changes_between_members_as_percent_of_their_mean_size": 5.1}, "RPBE against r²SCAN+rVV10": {"on_each_member's_sign": {"agree": 2, "disagree": 0}, "on_each_pair's_order": {"agree": 1, "disagree": 0}, "mean_difference": -0.295, "mean_absolute_difference_as_percent_of_the_mean_size": 12.9, "mean_absolute_difference_in_changes_between_members_as_percent_of_their_mean_size": 1.0}}}, {"quantity": "the largest rise on the whole way from the reactants to the products, any desorption included, in eV", "methods_and_checks": ["Plane-wave PAW DFT on slabs in the DFT code, with no zero-point terms. A learned potential proposed the structures, r²SCAN+rVV10 converged them, and any other method is a single point on those. This sort of step missed our check against measurements. Against 6 measured barriers to the desorption of H₂ from Si, Ge and diamond, and of HCl and HBr from Ge, with zero-point terms added and the lowest of our mechanisms for each, r²SCAN+rVV10 was off by 0.33 eV on average (15% of their mean size), and too high in 4. On the same structures the error was 0.34 eV (15%) in HSE06-D3(BJ), 0.43 eV (19%) in rev-vdW-DF2, 0.49 eV (21%) in RPBE. Of 8 differences over 0.3 eV between those cases, r²SCAN+rVV10 had the right sign in 8, and was off by 0.63 eV (39%) on average. Most of the references rest on desorption peaks with an assumed prefactor, and are uncertain by about 15%. The largest misses, on diamond, are each for one mechanism. RPBE has no dispersion term, so can put a state that dispersion binds, as it does a large adsorbed molecule, far too high. The methods' agreement is therefore also counted without it. A value “on a cluster” is a hybrid's on the slab, corrected to the named method on a cluster that is cut from it, and so isn't independent of that hybrid's."], "members": [{"member": "Ge, at the two atoms of one dimer (Ge–Cl and Ge–H)", "r²SCAN+rVV10": 2.09, "HSE06-D3(BJ)": 2.07, "rev-vdW-DF2": 1.67, "RPBE": 1.5, "ωB97M-V on a cluster": 2.13}, {"member": "Si, at the two atoms of one dimer (Si–Cl and Si–H)", "note": "Its own record lists a doubt.", "r²SCAN+rVV10": 3.05, "CCSD(T) on a cluster": 3.05, "HSE06-D3(BJ)": 3.02, "rev-vdW-DF2": 2.79, "RPBE": 2.49, "ωB97M-V": 3.14}], "agreement": {"margin": 0.03, "all methods but RPBE and ωB97M-V on a cluster and CCSD(T) on a cluster": {"on_each_member's_sign": {"agree": 2, "disagree": 0}, "on_each_pair's_order": {"agree": 1, "disagree": 0}}, "all methods": {"on_each_member's_sign": {"agree": 2, "disagree": 0}, "on_each_pair's_order": {"agree": 1, "disagree": 0}}, "HSE06-D3(BJ) against r²SCAN+rVV10": {"on_each_member's_sign": {"agree": 2, "disagree": 0}, "on_each_pair's_order": {"agree": 1, "disagree": 0}, "mean_difference": -0.025, "mean_absolute_difference_as_percent_of_the_mean_size": 1.0, "mean_absolute_difference_in_changes_between_members_as_percent_of_their_mean_size": 1.0}, "rev-vdW-DF2 against r²SCAN+rVV10": {"on_each_member's_sign": {"agree": 2, "disagree": 0}, "on_each_pair's_order": {"agree": 1, "disagree": 0}, "mean_difference": -0.34, "mean_absolute_difference_as_percent_of_the_mean_size": 13.2, "mean_absolute_difference_in_changes_between_members_as_percent_of_their_mean_size": 16.7}, "RPBE against r²SCAN+rVV10": {"on_each_member's_sign": {"agree": 2, "disagree": 0}, "on_each_pair's_order": {"agree": 1, "disagree": 0}, "mean_difference": -0.575, "mean_absolute_difference_as_percent_of_the_mean_size": 22.4, "mean_absolute_difference_in_changes_between_members_as_percent_of_their_mean_size": 3.1}}}, {"quantity": "the reaction energy, in eV", "methods_and_checks": ["Plane-wave PAW DFT on slabs in the DFT code, with no zero-point terms. A learned potential proposed the structures, r²SCAN+rVV10 converged them, and any other method is a single point on those. This sort of step missed our check against measurements. Against 6 measured barriers to the desorption of H₂ from Si, Ge and diamond, and of HCl and HBr from Ge, with zero-point terms added and the lowest of our mechanisms for each, r²SCAN+rVV10 was off by 0.33 eV on average (15% of their mean size), and too high in 4. On the same structures the error was 0.34 eV (15%) in HSE06-D3(BJ), 0.43 eV (19%) in rev-vdW-DF2, 0.49 eV (21%) in RPBE. Of 8 differences over 0.3 eV between those cases, r²SCAN+rVV10 had the right sign in 8, and was off by 0.63 eV (39%) on average. Most of the references rest on desorption peaks with an assumed prefactor, and are uncertain by about 15%. The largest misses, on diamond, are each for one mechanism. RPBE has no dispersion term, so can put a state that dispersion binds, as it does a large adsorbed molecule, far too high. The methods' agreement is therefore also counted without it. A value “on a cluster” is a hybrid's on the slab, corrected to the named method on a cluster that is cut from it, and so isn't independent of that hybrid's."], "members": [{"member": "Ge, at the two atoms of one dimer (Ge–Cl and Ge–H)", "r²SCAN+rVV10": 2.09, "HSE06-D3(BJ)": 2.07, "rev-vdW-DF2": 1.67, "RPBE": 1.37, "ωB97M-V on a cluster": 2.13}, {"member": "Si, at the two atoms of one dimer (Si–Cl and Si–H)", "note": "Its own record lists a doubt.", "r²SCAN+rVV10": 3.05, "CCSD(T) on a cluster": 3.05, "HSE06-D3(BJ)": 3.02, "rev-vdW-DF2": 2.79, "RPBE": 2.44, "ωB97M-V": 3.14}], "agreement": {"margin": 0.03, "all methods but RPBE and ωB97M-V on a cluster and CCSD(T) on a cluster": {"on_each_member's_sign": {"agree": 2, "disagree": 0}, "on_each_pair's_order": {"agree": 1, "disagree": 0}}, "all methods": {"on_each_member's_sign": {"agree": 2, "disagree": 0}, "on_each_pair's_order": {"agree": 1, "disagree": 0}}, "HSE06-D3(BJ) against r²SCAN+rVV10": {"on_each_member's_sign": {"agree": 2, "disagree": 0}, "on_each_pair's_order": {"agree": 1, "disagree": 0}, "mean_difference": -0.025, "mean_absolute_difference_as_percent_of_the_mean_size": 1.0, "mean_absolute_difference_in_changes_between_members_as_percent_of_their_mean_size": 1.0}, "rev-vdW-DF2 against r²SCAN+rVV10": {"on_each_member's_sign": {"agree": 2, "disagree": 0}, "on_each_pair's_order": {"agree": 1, "disagree": 0}, "mean_difference": -0.34, "mean_absolute_difference_as_percent_of_the_mean_size": 13.2, "mean_absolute_difference_in_changes_between_members_as_percent_of_their_mean_size": 16.7}, "RPBE against r²SCAN+rVV10": {"on_each_member's_sign": {"agree": 2, "disagree": 0}, "on_each_pair's_order": {"agree": 1, "disagree": 0}, "mean_difference": -0.665, "mean_absolute_difference_as_percent_of_the_mean_size": 25.9, "mean_absolute_difference_in_changes_between_members_as_percent_of_their_mean_size": 11.5}}}]}